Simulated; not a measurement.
{"formula": "MgPdRh2O6", "space_group": "Cmmm", "property": "band gap", "method": {"name": "HSE06, without phonons or spin–orbit coupling", "program": "dft", "known_error": "In our tests HSE06 left no gap in two magnets that are measured to have one of about 1 eV or more."}, "notes": ["The calculation keeps the crystal's symmetry, so it could miss a gap that needs orbitals or charges to order, or atoms to pair.", "Spin–orbit coupling, which is left out, can open a gap in a partly filled 4d or 5d shell.", "An atomic sphere holds only a third to three quarters of a 4d or 5d ion's spin.", "The remaining notes are on the crystal's structure and ground state.", "Without a U, r²SCAN can turn an insulating oxide or halide with moments into a metal.", "r²SCAN can give a metal moments that are too large, or that the real one lacks, and can choose the wrong order."], "caution": "The crystal's structure or ground state is in some doubt; see the notes after the results.", "values": {"band_gap_eV": 0.0, "sizes_of_the_largest_moments_within_atomic_spheres_μB": {"Rh": 0.48, "Pd": 0.19, "O": 0.11}}, "structure": {"cell": {"a": 7.107, "b": 9.916, "c": 3.11}, "sites": [["Mg", "2a", 0, 0, 0], ["Pd", "2b", 0.5, 0, 0], ["Rh", "4f", 0.25, 0.25, 0.5], ["O", "4j", 0, 0.1523, 0.5], ["O", "8p", 0.2018, 0.3683, 0]], "relaxed_in": "r²SCAN", "starting_structure": "a calculated one from the Open Quantum Materials Database"}, "ground_state": {"method": "r²SCAN", "program": "dft", "energy_above_hull_meV_per_atom": 60, "band_gap_eV": 0.0, "magnetic_order": "ferromagnetic"}, "notes_on_the_results": {"notes": ["Neither spin has a gap at the Fermi level in HSE06.", "The remaining notes are on the crystal's structure and ground state.", "The ground state leaves out spin–orbit coupling, which is strong on Rh, and can change or remove the moments, and with them the order and any gap."]}, "run_times": {"this_property": ["HSE06 single point with band energies, 2 runs (10 atoms, 150 k-points, bands at 14 k-points, spin-polarised): 45 to 52 s each on 16 vCPUs (AMD EPYC).", "PBEsol+U single point, 6 runs (10 atoms, 45 k-points, spin-polarised): 6 to 8 s each on 4 vCPUs (AMD EPYC), summing to 43 s.", "PBEsol+U search for the lowest filling of the orbitals (10 atoms, 45 k-points, spin-polarised, light settings): 51 s on 4 vCPUs (AMD EPYC).", "Together these used 32 vCPU-minutes."]}}